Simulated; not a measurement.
{"formula": "PbLa3O6", "space_group": "R-3", "property": "relaxed structure and formation energy", "method": {"name": "r²SCAN", "program": "dft", "known_error": "On oxides and halides in our tests, it missed measured formation enthalpies by 0.07 eV per atom and volumes by 1% on average. Its competing phases and elements may have used any of our builds. Put on one zero, their energies agreed within 0.13 meV per atom in nine of ten, but about one magnetic run in fifty ended in another state."}, "notes": ["A learned potential took the relaxation's first steps, and DFT finished it. No distortion of lower symmetry was looked for, except any that an order of spins or orbitals brings, so the crystal may be unstable against one.", "The values with spin–orbit coupling rest on a further run, with no atom moved. All the others leave it out. In our tests on four compounds of Pb, formation energies lay 0.12 eV per atom below measured enthalpies on average without the coupling, and 0.03 below with it.", "The hull is built from a list of measured and predicted phases of these elements, in the same method. Most of those were relaxed by a learned potential and then loosely by DFT, which in a few left the potential's cell as it was.", "Without spin–orbit coupling, which lowers free atoms of Tl, Pb, Bi and Po, the cohesive energy is too high.", "A label such as Pb1 counts that element's sites, in the structure's order.", "The formation energy is relative to fcc Pb, double hcp La and O₂ molecules.", "Our list of phases has no other structure of this formula, so none was compared.", "The gap in r²SCAN is typically 20 to 30% too narrow, by our tests."], "values": {"formation_energy_eV_per_atom": -3.026, "energy_above_hull_meV_per_atom": 45, "cohesive_energy_eV_per_atom": 6.19, "band_gap_eV": 2.23, "gap_is_direct": false, "least_direct_gap_eV": 2.38, "density_g_per_cm3": 6.63, "volume_Å3_per_atom": 18.02, "magnetic_order": "none", "formation_energy_with_spin_orbit_eV_per_atom": -2.999, "band_gap_with_spin_orbit_eV": 2.23, "least_direct_gap_with_spin_orbit_eV": 2.39, "dimensions_of_bonding": 3, "is_polar": false, "nearest_neighbours_Å": {"Pb–O": 2.21, "La–O": 2.35}, "neighbours": {"Pb1": "6 O at 2.21 Å [PbO₆ octahedron, angles 87 to 93°]", "Pb2": "6 O at 2.56 Å [PbO₆ octahedron, angles 77 to 103°]", "La": "6 O at 2.35 to 2.52 Å", "O1": "1 Pb at 2.21 Å and 3 La (1 at 2.49 and 2 at 2.52 Å)", "O2": "3 La (1 at 2.35, 1 at 2.38 and 1 at 2.43 Å) and 1 Pb at 2.56 Å"}, "shortest_distances_of_other_pairs_Å": {"Pb–La": 3.51, "La–La": 3.76}, "lowest_mixture_of_other_formulas": [{"formula": "La2O3", "space_group": "P-3m1", "share_of_atoms": 0.562, "formation_energy_eV_per_atom": -3.683, "structure_is_from": "the Materials Project"}, {"formula": "Pb2La2O7", "space_group": "Fd-3m", "share_of_atoms": 0.275, "formation_energy_eV_per_atom": -2.327, "structure_is_by_analogy": true}, {"formula": "Pb4La2O7", "space_group": "P-1", "share_of_atoms": 0.163, "formation_energy_eV_per_atom": -2.211}], "energy_above_that_mixture_meV_per_atom": 45}, "structure": {"cell": {"a": 10.387, "c": 11.574}, "sites": [["Pb", "3a", 0, 0, 0], ["Pb", "3b", 0, 0, 0.5], ["La", "18f", 0.0403, 0.2673, 0.2042], ["O", "18f", 0.0288, 0.1808, 0.8836], ["O", "18f", 0.0354, 0.2384, 0.4054]], "relaxed_in": "r²SCAN", "before_relaxation": {"source": "a calculated one from the Alexandria database", "space_group": "R-3", "cell": {"a": 10.425, "c": 11.654}, "sites": [["Pb", "3a", 0, 0, 0], ["Pb", "3b", 0, 0, 0.5], ["La", "18f", 0.0406, 0.2674, 0.2049], ["O", "18f", 0.0291, 0.1816, 0.8815], ["O", "18f", 0.0354, 0.2394, 0.4052]]}}, "notes_on_the_results": {"notes": ["Through its 6 O, each Pb shares edges with 6 La, and corners with 6 La. Through its 6 O, La shares edges with 2 Pb and 4 La, and corners with 2 Pb and 4 La (La–O–La 126 to 127°).", "The relaxed crystal is itself among the listed phases, one from Alexandria.", "No moments survive from a start with parallel spins.", "The band gap is indirect, from a point near k = (0.08, 0.67, 0.57) to Γ. The least direct gap lies at Γ. Here k is in the reciprocal axes of the conventional cell."]}, "run_times": {"relaxation_and_ground_state": ["The learned potential PET-MAD, first guess at the structure, which DFT may not use (20 atoms): 10 s on 4 vCPUs (Intel Xeon).", "r²SCAN single point, 3 runs (20 atoms): from 7 s (3×3×3 k-mesh) to 21 s (112 k-points) on 4 vCPUs (Intel Xeon), summing to 39 s.", "r²SCAN relaxation (20 atoms, 32 k-points, 8 steps): 48 s on 4 vCPUs (AMD EPYC 7R43).", "r²SCAN single point with band energies, 2 runs (20 atoms, 32 k-points): 31 s (bands at 33 k-points) and 54 s (bands at 26 k-points) on 4 vCPUs.", "r²SCAN+SOC single point with band energies (20 atoms, 3×3×3 k-mesh, bands at 10 k-points): 12 s on 16 vCPUs (AMD EPYC).", "Together these used 15 vCPU-minutes."]}}